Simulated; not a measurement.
{"formula": "Ta2Rh9Cu", "space_group": "P4/mmm", "property": "electric field gradients and quadrupole couplings", "method": {"name": "r²SCAN", "program": "dft", "known_error": "In our tests on 74 crystals, 83 quadrupole couplings of various elements lay typically 10% from the measured ones, and within 25% four times in five, though small ones can be far off."}, "notes": ["The gradients are for atoms at rest. Vzz is the tensor's principal value of largest size. A coupling is the size of eQVzz/h, for the isotope's tabulated quadrupole moment Q (Stone, IAEA, INDC(NDS)-0833, 2021). A site's number counts its element's sites in the structure's order.", "Spin–orbit coupling is left out, which can move the gradients at and beside Ta. In our tests it moved some heavy elements' by next to nothing, and Bi's in Bi₂Se₃ by over half."], "caution": "Some of these results are doubtful; see the notes after them.", "structure": {"cell": {"a": 3.842, "c": 11.456}, "sites": [["Ta", "2g", 0, 0, 0.3276], ["Rh", "1c", 0.5, 0.5, 0], ["Rh", "2e", 0, 0.5, 0.5], ["Rh", "2h", 0.5, 0.5, 0.3325], ["Rh", "4i", 0, 0.5, 0.1641], ["Cu", "1a", 0, 0, 0]], "relaxed_in": "r²SCAN", "starting_structure": "a calculated one from the Alexandria database"}, "values": {"sites": {"Ta": {"Vzz_1e21_V_per_m2": -2.24, "asymmetry": 0.0, "isotope": "181Ta", "quadrupole_coupling_size_MHz": 172, "highest_NQR_line_MHz": 36.8}, "Rh1": {"Vzz_1e21_V_per_m2": null}, "Rh2": {"Vzz_1e21_V_per_m2": -2.88, "asymmetry": 0.53}, "Rh3": {"Vzz_1e21_V_per_m2": -3.61, "asymmetry": 0.0}, "Rh4": {"Vzz_1e21_V_per_m2": 1.49, "asymmetry": 0.87}, "Cu": {"Vzz_1e21_V_per_m2": 0.64, "asymmetry": 0.0, "Vzz_axis": "along c", "isotope": "63Cu", "quadrupole_coupling_size_MHz": 3.39, "highest_NQR_line_MHz": 1.69}}}, "ground_state": {"method": "r²SCAN", "program": "dft", "energy_above_hull_meV_per_atom": 27, "magnetic_order": "none"}, "notes_on_the_results": {"notes": ["In 10²¹ V/m², Vzz comes out as +1.04 (asymmetry 0.00) at Rh1. That isn't given as a value, since it changes much with the k-points.", "At Cu, a coarser mesh of k-points changes the gradient by 6%.", "By Löwdin's projections, Cu's d orbitals hold 9.69 electrons, and dxy + dx²−y² − (dxz + dyz)/2 − dz² is −0.01, with z along the axis of Vzz. These counts move charge from anions to cations, so they compare only between sites with like neighbours, and to about 0.03 electron. A positive imbalance makes Vzz more positive, but uneven p orbitals, which aren't counted, often outweigh it.", "At Ta, Rh2, Rh3 and Rh4, a coarser mesh of k-points may change the gradient by up to a quarter, or by 0.04 × 10²¹ V/m² where it is small.", "Where the asymmetry is near 1, Vzz's sign and axis say little."]}, "run_times": {"this_property": ["r²SCAN single point with electric field gradients (12 atoms, 1,152 k-points): 31 s on 16 vCPUs (Intel Xeon).", "r²SCAN single point with electric field gradients (12 atoms, 486 k-points): 43 s on 4 vCPUs (Intel Xeon).", "r²SCAN single point (12 atoms, 486 k-points): 46 s on 4 vCPUs (Intel Xeon).", "Together these used 14 vCPU-minutes."]}}